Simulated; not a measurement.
{"material": "amorphous Si₆₂Zr₂₂Al₁₆ oxynitride with 25% N", "family": "silicate glasses and oxynitrides", "design": {"base": "Si", "second": "Al", "second_percent": 16, "third": "Zr", "third_percent": 22, "fourth": null, "fourth_percent": 0, "nitrogen": 25}, "nominal_atomic_percent": {"Al": 5.91, "N": 15.76, "O": 47.29, "Si": 22.91, "Zr": 8.13}, "method": "One cell of this glass, which learned potentials quenched from the melt and DFT then relaxed. One cell's values scatter about the glass's. Springs kept the hot anions from pairing. So fast a quench leaves more disorder than a real glass has, and the composition may really crystallise or unmix. VASP then calculated the cells in r²SCAN+rVV10 at one k-point, without spin. A cell counts as relaxed if no force is over 0.15 eV/Å. A learned potential proposes how the ions follow a strain or a field, and directions in which it slides are pinned. That can leave one cell's modulus a fifth too high. The moduli are Voigt's averages, an upper bound. Neighbours are counted within 1.32 times the cation's usual distance to its three nearest anions, and their means are over the cations. The mean bond length averages each kind of bond's median. The formation energy is from the elements' crystals and molecules, whose runs had their own cutoff and k-meshes, with no correction. The electrons' responses are plain r²SCAN's. The spectrum is of independent electrons on a finer mesh, with the empty bands raised by HSE06's shift. Tauc's line is fitted where α is 30,000 to 200,000 per cm, and no gap is given where it ends well below the cells' lowest transitions. The index is at 633 nm, from ε∞ in a finite field, with that spectrum's dispersion.", "check_against_measurements": {"summary": "Against measurements on dense films and bulk glasses of oxides and oxynitrides, this method's mean error, and its root-mean-square error in a change, were: density 1% low and 5% (45 cases); Young's modulus 18% low and 21% (29 cases); index 1% high and 3% (34 cases); dielectric constant κ 3% low and 37% (76 cases); Tauc gap 13% low and 23% (31 cases, and 1 with no value). Over amorphous materials of all sorts, they were 1% high and 2% for 50 bond lengths, and 1% high and 13% for 53 coordination numbers. No formation energy or thermal conductivity was compared.", "properties": {"density": {"bar": "met", "least_change_taken_as_resolved": "12%"}, "Young's modulus": {"bar": "missed, with an error in a change of 21% (23% among films), against a bar of 11% and 64% for predicting no change", "least_change_taken_as_resolved": "26%"}, "refractive index": {"bar": "missed, with an error in a change of 4.1% among films, against a bar of 3.5% and 19% for predicting no change", "least_change_taken_as_resolved": "7%"}, "dielectric constant κ": {"bar": "missed, with an error in a change of 37% (45% among films), against a bar of 15% and 90% for predicting no change", "least_change_taken_as_resolved": "45%"}, "Tauc gap": {"bar": "missed, with an error in a change of 23%, against a bar of 9% and 39% for predicting no change", "least_change_taken_as_resolved": "26%"}, "mean bond length": {"bar": "missed, with an error in a change of 2.7% among films, against a bar of 2% and 22% for predicting no change", "least_change_taken_as_resolved": "4%"}, "mean coordination number": {"bar": "missed, with an error in a change of 13% (15% among films), against a bar of 10% and 69% for predicting no change", "least_change_taken_as_resolved": "17%"}}}, "atoms_in_the_cell": {"Al": 6, "N": 16, "O": 47, "Si": 23, "Zr": 8}, "density_g_per_cm3": 3.325, "youngs_modulus_gpa": 114.438, "mean_coordination": 4.514, "mean_bond_length_angstrom": 1.821, "formation_energy_ev_per_atom": -2.581, "bulk_modulus_gpa": 83.23, "shear_modulus_gpa": 45.025, "failures": [], "structure_from_the_learned_potential": {"cubic_cell_side_angstrom": 10.876, "positions_angstrom": {"Al": [[2.938, 5.935, 7.579], [10.588, 10.26, 5.517], [10.562, 0.845, 3.131], [2.939, 3.1, 6.318], [1.006, 9.974, 0.01], [4.991, 8.199, 6.798]], "N": [[5.099, 0.186, 10.704], [1.534, 1.278, 2.423], [10.792, 0.851, 6.731], [10.552, 2.328, 4.394], [8.027, 5.971, 4.218], [8.521, 8.233, 8.212], [8.995, 6.313, 1.386], [0.23, 5.201, 10.698], [5.037, 2.507, 9.465], [0.013, 9.197, 6.987], [2.261, 1.768, 5.194], [2.631, 7.902, 3.493], [7.488, 1.805, 4.927], [5.333, 5.205, 10.04], [10.659, 5.17, 4.447], [7.932, 10.21, 6.233]], "O": [[3.627, 4.337, 7.991], [10.48, 10.609, 0.806], [6.622, 2.115, 0.982], [5.766, 3.559, 3.824], [9.37, 10.626, 4.193], [9.694, 7.232, 5.895], [6.339, 4.114, 7.622], [6.028, 9.163, 7.903], [1.231, 3.413, 6.721], [6.165, 7.59, 10.647], [7.205, 9.68, 1.155], [4.029, 8.982, 9.907], [8.993, 1.365, 2.23], [10.752, 6.602, 8.157], [2.23, 6.18, 6.047], [3.459, 10.636, 3.765], [3.966, 2.193, 1.186], [0.104, 7.603, 10.606], [6.853, 5.024, 1.806], [1.339, 9.979, 9.147], [8.802, 3.905, 2.962], [3.24, 6.835, 0.958], [0.832, 6.773, 2.105], [1.913, 9.067, 1.118], [6.376, 1.219, 7.47], [9.89, 2.7, 10.869], [8.17, 5.122, 9.265], [4.385, 8.821, 5.342], [3.79, 0.229, 8.436], [4.28, 7.033, 7.831], [7.134, 8.231, 3.483], [1.642, 2.846, 0.157], [6.673, 7.657, 6.055], [2.217, 6.394, 9.16], [4.937, 9.028, 2.607], [7.657, 0.252, 9.627], [0.262, 3.893, 2.095], [5.374, 6.216, 4.267], [0.851, 10.572, 4.194], [4.319, 2.092, 6.848], [4.272, 4.141, 5.583], [3.206, 4.942, 3.413], [2.446, 0.398, 10.867], [8.645, 4.908, 6.551], [9.995, 0.279, 9.058], [8.579, 2.79, 8.004], [6.791, 10.774, 3.492]], "Si": [[4.913, 1.366, 8.182], [0.261, 3.63, 0.469], [7.86, 0.138, 4.749], [10.418, 3.75, 3.554], [6.761, 7.039, 4.499], [2.17, 0.701, 3.911], [7.469, 8.834, 7.106], [5.018, 4.105, 8.853], [6.5, 9.425, 2.586], [0.63, 6.403, 9.554], [8.218, 5.456, 2.595], [2.39, 1.728, 1.076], [0.278, 10.525, 8.034], [4.633, 4.761, 4.116], [0.683, 2.151, 5.804], [9.335, 5.768, 5.321], [3.653, 10.55, 9.978], [2.223, 7.722, 1.862], [9.959, 7.84, 7.413], [5.222, 1.83, 0.189], [10.586, 6.465, 0.92], [3.82, 9.06, 3.847], [8.04, 4.294, 7.916]], "Zr": [[1.748, 6.106, 4.206], [6.024, 2.812, 5.918], [6.394, 9.585, 10.136], [4.168, 6.945, 10.126], [7.349, 2.427, 2.852], [7.175, 5.871, 10.815], [8.493, 0.851, 7.747], [9.08, 0.902, 0.175]]}}, "structure_relaxed_by_dft": {"cubic_cell_side_angstrom": 10.788, "positions_angstrom": {"Al": [[2.889, 5.869, 7.477], [10.533, 10.182, 5.505], [10.529, 0.737, 2.999], [2.942, 3.123, 6.366], [0.817, 10.183, 10.739], [4.922, 8.129, 6.739]], "N": [[4.923, 0.106, 10.472], [1.622, 1.344, 2.441], [10.773, 0.822, 6.817], [10.489, 2.266, 4.416], [7.897, 5.825, 4.235], [8.454, 8.19, 8.126], [8.821, 6.285, 1.39], [0.157, 5.157, 10.631], [5.039, 2.434, 9.339], [0.102, 9.082, 6.981], [2.277, 1.795, 5.242], [2.508, 7.987, 3.389], [7.432, 1.866, 4.781], [5.252, 5.116, 9.997], [10.565, 5.131, 4.436], [7.964, 10.183, 6.19]], "O": [[3.558, 4.262, 7.949], [10.402, 10.682, 1.2], [6.679, 1.92, 0.828], [5.571, 3.52, 3.777], [9.339, 10.52, 4.152], [9.57, 7.208, 5.807], [6.319, 4.088, 7.59], [5.978, 9.116, 7.797], [1.213, 3.415, 6.769], [6.062, 7.496, 10.632], [7.153, 9.69, 1.121], [4.01, 8.84, 9.709], [8.803, 1.398, 2.327], [10.608, 6.446, 8.025], [2.18, 6.211, 5.961], [3.539, 10.645, 3.768], [4.052, 2.168, 1.182], [10.734, 7.538, 10.413], [6.834, 4.742, 1.825], [1.743, 9.881, 9.014], [8.793, 3.849, 2.946], [3.082, 6.828, 0.942], [0.686, 6.851, 2.063], [1.746, 9.068, 0.891], [6.443, 1.205, 7.357], [9.854, 2.6, 0.08], [8.13, 5.055, 9.26], [4.304, 8.714, 5.279], [3.798, 0.188, 8.18], [4.276, 6.901, 7.748], [7.107, 8.067, 3.327], [1.73, 2.946, 0.183], [6.613, 7.64, 5.954], [2.143, 6.326, 9.053], [4.888, 8.942, 2.545], [7.702, 0.153, 9.549], [0.318, 3.887, 2.129], [5.273, 6.202, 4.163], [0.917, 10.505, 4.207], [4.37, 2.113, 6.763], [4.207, 4.225, 5.595], [3.076, 4.936, 3.37], [2.353, 0.53, 10.708], [8.617, 4.836, 6.561], [10.313, 10.784, 9.337], [8.568, 2.706, 8.036], [6.708, 10.599, 3.541]], "Si": [[4.963, 1.295, 8.053], [0.29, 3.606, 0.511], [7.836, 0.201, 4.678], [10.375, 3.682, 3.574], [6.684, 6.97, 4.425], [2.214, 0.762, 3.929], [7.422, 8.793, 7.005], [4.977, 4.036, 8.782], [6.457, 9.335, 2.542], [0.55, 6.305, 9.444], [8.164, 5.361, 2.608], [2.451, 1.778, 1.074], [0.496, 10.376, 8.009], [4.495, 4.76, 4.087], [0.696, 2.148, 5.83], [9.245, 5.702, 5.31], [3.387, 10.375, 9.675], [2.068, 7.804, 1.767], [9.882, 7.757, 7.344], [5.204, 1.708, 0.106], [10.392, 6.461, 0.873], [3.776, 9.04, 3.787], [8.013, 4.212, 7.914]], "Zr": [[1.663, 6.157, 4.126], [6.006, 2.843, 5.829], [6.259, 9.45, 10.021], [4.054, 6.855, 10.054], [7.175, 2.564, 2.744], [7.062, 5.767, 10.763], [8.53, 0.752, 7.794], [8.864, 0.896, 0.378]]}}, "run_times": ["melt and quench on the learned potential PET-MAD-S 1.6 (with VASP's single points, to correct its pressure), 6 runs (100 to 103 atoms): 3,040 to 9,705 s each on 4 vCPUs (AMD EPYC, Intel Xeon).", "r²SCAN+rVV10 relaxation in VASP, 6 runs (100 to 103 atoms): 219 to 739 s each on 16 vCPUs (AMD EPYC, Intel Xeon).", "r²SCAN response to a field in VASP, 4 runs (100 to 103 atoms): 1,398 to 2,138 s each on 16 vCPUs (AMD EPYC, Intel Xeon).", "r²SCAN+rVV10 force constants in VASP, 4 runs (100 to 103 atoms): 385 to 809 s each on 16 vCPUs (AMD EPYC, Intel Xeon).", "r²SCAN+rVV10 elastic constants in VASP, 6 runs (100 to 103 atoms): 631 to 1,169 s each on 16 vCPUs (AMD EPYC).", "HSE06 levels in VASP, 4 runs (100 to 103 atoms): 152 to 258 s each on 16 vCPUs (AMD EPYC).", "r²SCAN optical spectrum in VASP, 4 runs (100 to 103 atoms): 429 to 657 s each on 16 vCPUs (AMD EPYC, Intel Xeon)."]}